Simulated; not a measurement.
{"formula": "K2TlScCl6", "space_group": "R3", "property": "refractive index and optical absorption", "method": {"name": "r²SCAN+rVV10 by independent particles, moved to HSE06's gap, without excitons, local fields, phonons or spin–orbit coupling", "program": "dft", "known_error": "In our tests on 54 crystals with direct gaps over 1.2 eV, it missed the refractive index measured below the gap by 3% on average, while Abbe numbers were about a quarter too high, and absorption near the edge was often only half the measured."}, "notes": ["If p, d or f levels of Tl form a band edge, spin–orbit coupling mixes them, which can brighten a weak or forbidden transition, though not one that parity forbids.", "The onsets rest on HSE06's gap, which is too narrow in such halides, and leave out excitons, which lower a real edge and so take back part of that error. In our tests on five, that gap lay from 1.5 eV under the measured edge of absorption to 0.3 above it.", "In our tests on five halides of Tl or Pb, HSE06's gap with the coupling was 0.4 to 1.0 eV narrower than the measured one.", "Coordinates of k are in the reciprocal axes of the conventional cell.", "The remaining notes are on the crystal's structure and ground state.", "The gap of a halide in r²SCAN+rVV10 is typically 25 to 35% too narrow, by our tests."], "caution": "Some of these results are doubtful; see the notes after them.", "values": {"refractive_index_at_long_wavelengths": 1.73, "electronic_permittivity": 3.01, "refractive_index_at_589_nm": 1.77, "refractive_index_at_589_nm_by_polarisation": {"across c": 1.78, "along c": 1.76}, "birefringence_at_long_wavelengths": 0.014, "birefringence_at_589_nm": 0.014, "abbe_number": 27, "onset_of_direct_absorption_at_1_per_μm_eV": 4.72, "onset_above_band_gap_eV": 0.08, "onset_of_direct_absorption_at_10_per_μm_eV": 4.79, "direct_absorption_at_589_nm_per_μm": 0, "efficiency_of_an_ideal_solar_cell_0.5_μm_thick_by_direct_absorption_percent": 0.0}, "structure": {"cell": {"a": 7.559, "c": 18.512}, "sites": [["K", "3a", 0, 0, 0], ["K", "3a", 0, 0, 0.4863], ["Tl", "3a", 0, 0, 0.2136], ["Sc", "3a", 0, 0, 0.7042], ["Cl", "9b", 0.0377, 0.4155, 0.4439], ["Cl", "9b", 0.0824, 0.6916, 0.289]], "relaxed_in": "r²SCAN+rVV10", "starting_structure": "a calculated one from the Alexandria database"}, "ground_state": {"method": "r²SCAN+rVV10", "program": "dft", "energy_above_hull_meV_per_atom": 49, "magnetic_order": "none"}, "notes_on_the_results": {"notes": ["Every transition is moved up by 0.90 eV, which makes the least direct gap 4.72 eV, as in HSE06. The band gap in HSE06 is 4.64 eV, and without phonons nothing is absorbed between the two.", "The transition across r²SCAN+rVV10's least direct gap, at the zone-boundary point k = (0.5, 0, 0.5), is weak: its Kane energy 2|p|²/m is 0.71 eV, as a mean over polarisations (0.39 across c and 1.3 along c). The first transition at that point whose mean Kane energy is 1 eV or more lies 0.93 eV higher. But absorption is strong just above that gap, so the transition across the least direct gap doesn't describe the edge.", "Up to 12 eV, the mean ε₂, smoothed by 0.1 eV, has 5 peaks, of which the lowest in energy and the most prominent are 1.7 at 4.9 eV, 5.3 at 6.0 eV, 3.4 at 7.1 eV and 3.0 at 8.1 eV.", "Spin–orbit coupling, which is left out, narrows the least direct gap by 0.13 eV, and may move the onsets by as much."]}, "run_times": {"this_property": ["HSE06 single point with band energies (10 atoms, 16 k-points, bands at 2 k-points): 25 s on 16 vCPUs (Intel Xeon).", "r²SCAN+rVV10 single point with independent-particle optics (10 atoms, 4×4×4 k-mesh, 101 bands, k·p interpolation between the k-points): 64 s on 4 vCPUs (Intel Xeon).", "r²SCAN+rVV10 single point with independent-particle optics (10 atoms, 4×4×4 k-mesh, 1 k-point for the optics, 31 empty bands): 51 s on 4 vCPUs (Intel Xeon).", "Together these used 14 vCPU-minutes."]}}